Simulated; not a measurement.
{"formula": "C3H4F3NO", "space_group": "P2_1/c", "property": "effective masses", "method": {"name": "r²SCAN+rVV10 without spin–orbit coupling or phonons, as the bare bands' conductivity masses, averaged over each edge's carriers at 300 K", "program": "The DFT code and BoltzTraP2 26.3.1"}, "notes": ["A carrier's mass is the harmonic mean over directions.", "The distance to the next band is the least at one k-point, among the states within 0.1 eV of the edge.", "Values are capped at 50 mₑ. A heavier mass is only rough, and the interpolation's noise can make it far too light.", "Coordinates of k are in the reciprocal axes of the conventional cell.", "The remaining notes are on the crystal's structure and ground state.", "In a crystal of molecules, the gap in r²SCAN+rVV10 was typically 35 to 45% narrower than by G₀W₀ in our tests."], "caution": "Some of these results are doubtful; see the notes after them.", "structure": {"cell": {"a": 4.681, "b": 16.463, "c": 6.492, "beta": 109.58}, "sites": [["C", "4e", 0.0432, 0.2449, 0.0433], ["C", "4e", 0.2747, 0.6244, 0.524], ["C", "4e", 0.2818, 0.5733, 0.7189], ["H", "4e", 0.0446, 0.1902, 0.505], ["H", "4e", 0.0942, 0.6015, 0.3813], ["H", "4e", 0.4007, 0.7418, 0.6586], ["H", "4e", 0.4921, 0.6178, 0.4986], ["O", "4e", 0.2666, 0.2102, 0.171], ["N", "4e", 0.221, 0.7085, 0.5594], ["F", "4e", 0.0106, 0.5713, 0.7504], ["F", "4e", 0.3569, 0.004, 0.1935], ["F", "4e", 0.5161, 0.1015, 0.5945]], "relaxed_in": "r²SCAN+rVV10", "starting_structure": "a measured one from the Crystallography Open Database"}, "values": {"electron_mass_mₑ": 5.8, "electron_masses_by_direction_mₑ": {"at 5° from c": 3.2, "at 5° from the normal to the bc plane": 4.9, "along b": "over 50"}, "electron_density_of_states_mass_mₑ": 6.9, "effective_density_of_conduction_states_at_300_K_per_cm3": 4.5e+20, "conduction_bottom_at": "Γ", "distance_to_the_next_conduction_band_eV": 0.0, "hole_mass_mₑ": 4.1, "hole_masses_by_direction_mₑ": {"at 24° from [101]": 1.6, "at 4° from [10−1]": 12, "along b": "over 50"}, "hole_density_of_states_mass_mₑ": 6.8, "effective_density_of_valence_states_at_300_K_per_cm3": 4.5e+20, "valence_top_at": "zone-boundary point k = (0.5, 0, 0)", "distance_to_the_next_valence_band_eV": 0.0}, "ground_state": {"method": "r²SCAN+rVV10", "program": "dft", "energy_above_hull_meV_per_atom": 203, "magnetic_order": "none"}, "notes_on_the_results": {"notes": ["Electrons, whose edge lies at Γ: 3.24 mₑ at 5° from c, 4.86 at 5° from the normal to the bc plane and 590 along b, with a harmonic mean of 5.81. Their density-of-states mass, with all bands and valleys, is 6.85 mₑ. Two bands meet at the edge, to within 5 meV.", "Holes, whose edge lies at the zone-boundary point k = (0.5, 0, 0): 1.59 mₑ at 24° from [101], 11.5 at 4° from [10−1] and 67 along b, with a harmonic mean of 4.11. Their density-of-states mass, with all bands and valleys, is 6.85 mₑ. At the edge's own wavevector, the next band lies 0.02 eV lower. Among the states within 0.1 eV of the edge, that vertical distance falls to zero.", "HSE06 puts the valence top at Γ, so the holes' masses may differ from these.", "The remaining notes are on the crystal's structure and ground state.", "Its volume ends 7% smaller than in the measured structure from which it began. The calculation leaves out thermal and zero-point expansion."], "on_the_method": {"known_error": "We have no test on crystals of molecules or on bands as narrow as its electrons' and holes', whose masses depend strongly on the functional, and whose real carriers often hop as small polarons."}}, "run_times": {"this_property": ["r²SCAN+rVV10 single point with band energies, 5 runs (48 atoms, 20 k-points): from 5 s (bands at 12 k-points) to 37 s (bands at 320 k-points) on 16 vCPUs (AMD EPYC), summing to 2.0 min.", "BoltzTraP2, band interpolation and Boltzmann transport (48 atoms, 12 bands, 320 irreducible k-points): 7 s on 4 vCPUs (AMD EPYC).", "Together these used 32 vCPU-minutes."]}}